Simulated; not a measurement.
{"film": "amorphous In–Zn oxide (In:Zn = 2:1)", "defect": "one H in an oxygen vacancy", "method": "Plane-wave PAW DFT in VASP 6.6.1, with the potentials In_d, Ga_d_GW, Zn, O and H, at 450 eV, in a periodic amorphous cell of about 72 metal atoms, made self-consistent at the one k-point (¼, ¼, ¼). Each run begins with a rough one in PBEsol, which in a charged cell gives a BRMIX warning, as it starts from neutral atoms. Every run is a single point at a structure that r²SCAN relaxed in our DFT code, in a cell that a learned potential had quenched. A defect's structure is a minimum from a search about one site. It needn't be the lowest there, nor its charge the stable one. The cell has one defect for about 100 O, and a uniform background cancels any charge. Its O are matched to the perfect film's by the least movement, which also names any vacant site, and a distance from the defect is from the nearest of that site and its H. r²SCAN and LAK are meta-GGAs, and HSE06 is a screened hybrid. A shift is a core electron's binding energy, as XPS sees it, less its element's mean in the perfect cell. An initial-state shift has no hole, and is that of the depth of r²SCAN's 1s level, for the metals too. A shift with the hole comes from the cost in total energy of taking an electron from one atom's O 1s, In 3d, Ga 2p or Zn 2p shell and out of the cell, while the valence electrons relax, without spin, and the atoms and the other core electrons are held. That cost less the 1s level's depth is set against its mean over eight O, or two atoms of that metal, drawn at random from the perfect cell, and the difference is added to the initial-state shift. A defect's cell is aligned with the perfect one on the levels of the half of the atoms that lie furthest from the defect. The atoms described are any hydroxyl's O, the nearest metal to any H on metal and, where electrons are trapped, the nearby metal or pair of metals whose spheres gain most s electrons in r²SCAN. Beside an H, those must also match the metals that hold the electrons in our DFT code. If that leaves no O or no metal, the most changed one is added, which is that within 4 Å whose 1s level the defect moves most, up or down. In, Ga and Zn count as bonded to O within 2.65, 2.35 and 2.5 Å, and to H within 2.45, 2.2 and 2.25, and H to O within 1.3.", "film's_making": "The film is modelled by 8 cubic, periodic and stoichiometric cells of 168 atoms, with no surface and no hydrogen of their own. A learned potential cooled each from a melt, at 30 K/ps from 1,900 to 700 K, at no pressure. Most compositions were cooled more slowly, but those like this one then tend to crystallise. r²SCAN relaxed the cells to zero pressure, though a cube keeps a shear stress of about 1 GPa, and aged them: it put a vacancy (neutral, and +2) or a proton at each O, or a hydride beside each metal atom, relaxed, undid that and relaxed again, and kept any form that was over 0.04 eV lower with no O–O or metal–metal bond. A wider search can still find lower ones. A sputtered or ALD film isn't made so, and its structure may differ.", "known_errors": "An initial-state shift can have the wrong sign beside a defect: in our first 450 or so defects, r²SCAN's hole added 0.4 to 1.0 eV at a hydroxyl, and took 0.3 to 1.0 eV from a metal with trapped electrons, 0.2 ± 0.1 from a hydride's metal and 0.1 ± 0.2 from an O beside a vacancy. Beside a charged defect that was alone, with no free carriers, the shifts would be roughly 0.2 eV higher for each positive charge and lower for each negative one, which can be 100% of them, and that isn't added. The few drawn atoms leave the zero of the shifts with a hole unsure by about 0.04 eV, or 8% of a shift of 0.5 eV. In five defects' cells, a cutoff of 600 eV or four k-points moved r²SCAN's shifts by at most 0.01 eV, or 2% of their mean size. Between gases, such shifts were within about 5% of those of PySCF with all electrons, though each metal had only two or three gases. No larger cell was tried, and no second code has repeated a film.", "lab_check": "Against hydroxyls' measured O 1s shifts in eight crystalline hydroxides and oxyhydroxides, r²SCAN's were 14% (0.16 eV) off on average, mostly too small, which passes our bar of 25%. LAK's and HSE06's were 12% off. In amorphous InGaZnO₄, ZnGa₂O₄ and ZnAl₂O₄, seven separations of O 1s from a metal's line, less the same in that metal's own oxide, were 92% (0.23 eV) off in r²SCAN, which misses that bar, though the sources themselves scatter by 0.1 to 0.3 eV. The shifts of metal–metal bonds in GaSe and InSe had the right sign and were 33% too small, but are too few for a test. No shift at a vacancy or a hydride was checked.", "series": "XPS shifts: single H atoms in oxygen vacancies in amorphous In–Zn oxide (In:Zn = 2:1)", "cell": {"name": "cell 3, site 109", "atoms_with_no_defect": "In48 Zn24 O96", "side_Å": 13.03, "film's_density_g/cm³": 6.48}, "charge": "−1", "hydrogen_is": "H on metal", "metals_about_the_vacant_site_in_the_perfect_film": "In4", "atoms_within_4_Å_of_the_defect_or_described_below,_by_their_numbers_in_this_cell,_xyz_in_Å": "the vacant site: -0.26 -0.35 0.16; H 167: 0.00 0.00 0.00; In 24: -1.90 -0.61 -0.27; In 25: 1.26 1.35 -0.86; In 38: 0.93 -2.08 -0.94; O 131: -0.87 -1.56 -1.91; In 42: 1.05 -0.18 2.28; O 106: 1.70 1.47 1.15; O 140: 2.35 -0.50 -1.34; O 151: 1.80 -1.93 1.09; Zn 48: -1.83 -0.53 2.49; O 159: 0.30 0.89 -2.81; O 73: -0.33 -1.72 2.80; O 102: -2.59 1.00 -1.50; O 123: 0.09 3.11 -1.12; O 135: -2.26 2.17 1.16; Zn 67: -1.88 2.73 -0.73; O 95: -0.38 1.07 3.25; O 162: -2.85 -2.54 -0.40; O 79: 0.06 -3.86 0.05; In 4: 0.56 -3.37 2.00; Zn 65: -1.64 0.85 -3.21", "about_this_form": ["A wider search in r²SCAN has since found a lower form at this site and charge.", "In r²SCAN this form's highest filled level lies over the conduction edge or within 0.3 eV of it, so in a larger cell the band may take its electrons.", "Its H is bonded as at charge +1, and metals nearby trap the two further electrons. Except in Ga-rich films with no In, such forms nearly always lie over their site's form at +1 in HSE06, even with the Fermi level at the conduction edge.", "The film doesn't go back once this defect is undone, so its changes include a lasting rearrangement."], "atoms": [{"line": "O 1s of atom 95", "is": "the most changed O within 4 Å", "neighbours_(and_how_many_O_each_metal_has)": "In at 2.11 Å (5 O), In at 2.13 Å (5 O), In at 2.14 Å (5 O), Zn at 2.29 Å (3 O)", "from_the_defect_Å": 3.41, "in_the_perfect_film": "In at 2.06 Å (5 O), In at 2.09 Å (5 O), In at 2.13 Å (6 O)", "moved_from_there_Å": 0.36, "initial-state_shift_in_r²SCAN_eV": 0.25, "of_which_the_change_from_the_perfect_film_eV": 0.51, "shift_with_the_hole_eV": {"r²SCAN": 0.21, "LAK": 0.22, "HSE06": 0.21}}, {"line": "In 3d of atom 24", "is": "a metal with a share of the trapped electrons", "neighbours": "O at 2.14, 2.16 and 2.16 Å; H at 2.01 Å; nearest metal Zn at 2.76 Å", "from_the_defect_Å": 1.71, "in_the_perfect_film": "O at 2.09, 2.10, 2.11, 2.13 and 2.24 Å; nearest metal In at 3.12 Å", "moved_from_there_Å": 0.6, "s_electrons_gained_in_r²SCAN": 0.09, "initial-state_shift_in_r²SCAN_eV": 0.27, "of_which_the_change_from_the_perfect_film_eV": 0.51, "shift_with_the_hole_eV": {"r²SCAN": -0.41, "LAK": -0.41, "HSE06": -0.43}}, {"line": "Zn 2p of atom 48", "is": "a metal with a share of the trapped electrons", "neighbours": "O at 1.94, 1.94 and 2.29 Å; nearest metal In at 2.72 Å", "from_the_defect_Å": 2.82, "in_the_perfect_film": "O at 1.87, 1.94, 1.95 and 2.14 Å; nearest metal In at 2.87 Å", "moved_from_there_Å": 2.49, "s_electrons_gained_in_r²SCAN": 0.08, "initial-state_shift_in_r²SCAN_eV": 1.1, "of_which_the_change_from_the_perfect_film_eV": 1.07, "shift_with_the_hole_eV": {"r²SCAN": 0.31, "LAK": 0.26, "HSE06": 0.24}}], "other_atoms_within_4_Å": {"columns": "the atom (and its neighbours), its distance from the defect in Å, its initial-state shift in r²SCAN, and the change in that from the perfect film, in eV", "rows": ["In 25 (5 O and 1 H, was 5 O) 2.04 0.35 0.38", "In 38 (5 O, was 6 O) 2.37 0.12 0.28", "O 131 (In3) 2.47 -0.63 0.20", "In 42 (5 O, was 6 O) 2.49 0.23 0.43", "O 106 (In3) 2.52 0.05 0.33", "O 140 (In4) 2.75 0.36 0.25", "O 151 (In3Zn) 2.76 0.21 0.46", "O 159 (In3Zn) 2.97 -0.22 0.01", "O 73 (In2Zn) 2.98 0.07 0.03", "O 102 (In2Zn2) 3.15 0.14 0.00", "O 123 (In3Zn) 3.31 0.17 0.05", "O 135 (In2Zn) 3.34 -0.52 -0.34", "Zn 67 (4 O) 3.39 -0.20 -0.10", "O 162 (In4) 3.44 -0.35 0.04", "O 79 (In4) 3.53 0.32 0.01", "In 4 (4 O) 3.63 0.60 0.21", "Zn 65 (4 O) 3.70 -0.43 0.04"]}, "initial-state_shifts_in_r²SCAN_of_the_cell's_95_O": {"mean_change_from_the_perfect_film_of_the_12_within_4_Å_eV": 0.13, "greatest_eV": {"here": 0.76, "at_the_same_sites_in_the_perfect_film": 0.76}, "number_over_+0.8_eV": {"here": 0, "at_the_same_sites_in_the_perfect_film": 0}}, "rough_addition_to_the_shifts_beside_the_defect_if_it_were_alone,_with_no_background_or_free_carriers,_as_a_point_charge_in_the_film's_calculated_static_permittivity_eV": -0.18, "mean_seconds_for_one_hole_on_16_vCPUs,_with_the_last_two_starting_from_r²SCAN's_orbitals": {"the start in PBEsol": 197, "r²SCAN": 355, "LAK": 411, "HSE06": 1852}, "run_times": ["r²SCAN ground state, with core levels and field gradients, in VASP, 2 runs (168 atoms): 779 to 1,346 s each on 16 vCPUs (Intel Xeon).", "single points with a core hole in r²SCAN, then LAK, then HSE06, in VASP, 3 runs (168 atoms): 2,276 to 3,305 s each on 16 vCPUs (AMD EPYC, Intel Xeon).", "LAK ground state, with core levels and field gradients, in VASP (168 atoms): 501 s on 16 vCPUs (AMD EPYC).", "HSE06 ground state, with core levels and field gradients, in VASP (168 atoms): 2,768 s on 16 vCPUs (AMD EPYC)."]}